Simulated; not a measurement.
{"formula": "Y3ZrCo8", "space_group": "R3m", "property": "magnetocrystalline anisotropy and orbital moments", "method": {"name": "r²SCAN with spin–orbit coupling, in the projected form, by second variation, summed by tetrahedra, without the spins' canting", "program": "dft", "known_error": "On 20 ferromagnetic metals in our tests, given their measured structures and orders, it had the measured easy direction for 16 and the anisotropy constant within a factor of two for 10, but another order can reverse its sign. r²SCAN has no unique form for spins that can tilt. On 60 random magnets with small cells, in the DFT code but with smearing, older PAW data and coarser k-meshes, the spin–orbit part in its multicollinear form, which we trust less, differed from the projected form's by a median of 21%, and had the other sign for 6."}, "notes": ["The anisotropy field is 2K/M, the magnetic hardness is √(K/μ₀M²), and the bound on the energy product is for a coercivity as large as that field.", "The anisotropy is for 0 K, and includes the dipolar energy. We haven't tested the orbital moments against measurements.", "An element's sites are numbered as they come in the structure.", "The remaining notes are on the crystal's structure and ground state.", "r²SCAN puts the magnetic metals Cr, Fe and Co too low in energy beside many of their compounds, so one that has been made can seem unstable, most of all where that element is among its competing phases.", "r²SCAN can give a metal moments that are too large, or that the real one lacks, and can choose the wrong order."], "values": {"anisotropy_constant_MJ_per_m3": 0.043, "anisotropy_energy_meV_per_magnetic_atom": 0.0061, "easy_axis": "c", "direction_is_clear_of_the_k_point_error": true, "anisotropy_field_T": 0.23, "magnetic_hardness_parameter": 0.49, "bound_on_the_energy_product_kJ_per_m3": 45, "spin_magnetisation_T": 0.48, "orbital_moments_μB": {"spins along c": {"Y1": -0.015, "Y2": -0.013, "Y3": -0.012, "Zr": -0.024, "Co1": 0.085, "Co2": 0.085, "Co3": 0.073, "Co4": 0.073}, "spins along a": {"Y1": -0.013, "Y2": -0.012, "Y3": -0.014, "Zr": -0.025, "Co1": 0.072, "Co2": 0.072, "Co3": 0.077, "Co4": 0.077}}}, "structure": {"cell": {"a": 5.032, "c": 24.563}, "sites": [["Y", "3a", 0, 0, 0], ["Y", "3a", 0, 0, 0.1255], ["Y", "3a", 0, 0, 0.4998], ["Zr", "3a", 0, 0, 0.6245], ["Co", "3a", 0, 0, 0.3121], ["Co", "3a", 0, 0, 0.8121], ["Co", "9b", 0.1654, 0.8346, 0.8977], ["Co", "9b", 0.1683, 0.8317, 0.3937]], "relaxed_in": "r²SCAN", "starting_structure": "a calculated one from the Alexandria database"}, "ground_state": {"method": "r²SCAN", "program": "dft", "energy_above_hull_meV_per_atom": 65, "magnetic_order": "ferrimagnetic"}, "notes_on_the_results": {"notes": ["Spin–orbit coupling is added to the collinear state by second variation. In r²SCAN the spin moments within atomic spheres are Y1 −0.29, Y2 −0.32, Y3 −0.31, Zr −0.53, Co1 1.44, Co2 1.40, Co3 1.39, Co4 1.40 μB. The magnetic atoms are taken to be those of Co1, Co2, Co3 and Co4.", "The easy axis is c. Spins at right angles to it, along a, cost 0.0061 meV per magnetic atom more, so K = 0.043 MJ/m³, to within about 0.019 from the k-points and how they are summed.", "In meV per magnetic atom, the energy along a less that along c is made of +0.0026 from spin–orbit coupling in second variation with smearing, +0.0033 from removing the smearing and +0.0002 from the dipolar fields between the atoms (without a sample's shape). Half the change in each element's spin–orbit energy is Y −0.0003, Zr +0.0041, Co −0.0010. That splits what two elements cause together equally between them, and would add up to the first part if second order were exact. The shares leave out what removing the smearing adds, so they are at best a rough guide to which element causes the anisotropy.", "Orbital moments are means over a site's atoms, projected on orthogonalised (Löwdin) atomic orbitals, in second variation, and positive where parallel to the atom's spin.", "The dipolar part is summed over the spin density of the run without spin–orbit coupling. It leaves out each atom's field on itself, taking an atom to be all the points that lie nearest to it. With touching spheres as the atoms, it would be +0.0001 meV per magnetic atom, in place of +0.0002.", "In its projected form, r²SCAN sees the spin density only along the direction that is being tested, so a tilt of the spins away from that direction has no exchange field. Symmetry lets the spins cant when they lie along some of these directions. The projected form leaves out the energy of that canting, which can exceed the whole anisotropy, and reverse its sign.", "The finest k-mesh has 2,048 points. The directions' energies are summed on it by tetrahedra, which have no smearing but converge more slowly with the k-mesh. The density, the spin and orbital moments and the elements' shares have a Gaussian smearing of 0.1 eV. The PAW data and the cutoff, of 561 eV, are the defaults of the DFT code."]}, "run_times": {"this_property": ["r²SCAN single point (12 atoms, 256 k-points, spin-polarised): 62 s on 4 vCPUs (Intel Xeon).", "NumPy and SciPy, dipolar sum over the spin density: 6 s on 4 vCPUs (Intel Xeon).", "r²SCAN single point with force-theorem magnetic anisotropy, continued from the converged state (12 atoms, 256 k-points, 2,048-point k-mesh for the non-self-consistent bands, spin-polarised): 6.7 min on 4 vCPUs (Intel Xeon).", "Together these used 31 vCPU-minutes."]}}